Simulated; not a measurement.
{"step": "Al(CH3CH(CH2)CH3)(MeCp)* → Al(CH3CH(CH2)CH3)* + (MeCp)*", "abbreviations": {"CH3CH(CH2)CH3": "isobutyl, C4H9", "MeCp": "methylcyclopentadienyl, C6H7"}, "face": "D0₂₃-ZrAl₃(110)", "about": "Part of a network of reactions for the thermal atomic layer deposition of ZrAl3 on itself. The slab was cut from the crystal at rev-vdW-DF2's lattice (a = 4.007, c = 17.296 Å), and is 8.6 Å thick, with its lowest 57% of atoms held and Al outermost. In rev-vdW-DF2 it had the lowest surface energy of 26 endings of 5 low-index faces that aren't polar, each in its smallest cell, at chemical potentials midway between those of the film's equilibria with its two neighbouring solids. In rev-vdW-DF2's tests of this slab with Cl, CO and an adatom, a finer k-mesh than the energies' moved an energy of adsorption by up to 0.03 eV (1.9%), a wider cell (where the site was the same) by 0.01 eV (0.7%), and more held layers by 0.05 eV (3.6%), where the percentages are of those energies' mean size. The film is taken to be this form of the crystal, though it may grow in another, or be amorphous.", "method": "Plane-wave PAW DFT in our DFT code. rev-vdW-DF2 made the structures and vibrations, from starts that learned potentials proposed, and r²SCAN+rVV10, optB88-vdW and RPBE are single points on those structures. optB88-vdW is close kin to rev-vdW-DF2, so their agreement shows little, and RPBE has no dispersion, so it binds large fragments too weakly. A star marks what is adsorbed. Each fragment is alone in its cell on a clean face, where a film that grows is crowded and rough. Energies are electronic, with no zero-point energy unless they say so. The slab is Al110Zr30, with its lowest 80 atoms held, in a cell of 2.45 nm² by 27.5 Å, with a dipole correction. Its k-mesh is 2×2 shifted for structures and 2×2 shifted for energies, which are extrapolated from a Gaussian smearing of 0.2 eV. Each energy had a search for lower electronic states. rev-vdW-DF2's also tested for a magnet, and the other methods have spin only where it found one. Wavenumbers are with the slab held still, so by the reduced mass the stretch of a bond to one of its atoms is too low, by up to about half where that atom is much the lighter. Reactants and products are each at their lowest found, and apart, from runs that aren't among those timed here. Atoms count as bonded within 1.22 times the sum of their covalent radii plus 0.1 Å, and hollows of different stacking aren't told apart.", "search": "The learned potential PET-MAD began 32 scans, and refined the lowest, which it also tried at 24 other places. Another learned potential climbed from 32 copies of the lowest tops. DFT tried 5 of the lowest paths, and a lower one may exist. Moves between sites and conformers are taken to be faster than the step. One calculator jumped between all these structures, which is the likely cause of any warning on its trajectory's energy.", "known_errors": ["Against 15 barriers of small molecules on Ru, Rh, Ir and NiAl, derived from measurements (three are those of functionals that match molecular beams, one of them RPBE), the mean absolute error was 0.41 eV (46% of the mean size) in rev-vdW-DF2, 0.50 (55%) in r²SCAN+rVV10, 0.35 (39%) in optB88-vdW and 0.16 (18%) in RPBE. On average rev-vdW-DF2 put the 7 from the gas 0.56 eV (77%) too low, the 5 splittings on the surface 0.29 eV (31%) too low and the 3 recombinations 0.28 eV (22%) too high. In rev-vdW-DF2, 29 differences between them of over 0.2 eV (0.87 on average) were 58% off, and 86% had the right sign. So rev-vdW-DF2 missed our pass mark (0.2 eV and 25%, with differences under 50% off and 85% right in sign). RPBE met it. Trends between faces are barely tested. No measured case had a halogen, a precursor or a large ligand, or was on Mo or a silicide.", "In all 26 whole reactions that were checked against tabulated enthalpies (of metal halides, carbonyls and RuO₄), all four methods put the way from the gaseous precursor to the film too far uphill, by a mean 1.6 to 1.9 eV a molecule (47% to 57% of the mean size). Their spread doesn't show this error, and how it's shared among the steps is unknown.", "A random 162 steps were searched again on PET-MAD alone, about three times as hard and from another seed. In rev-vdW-DF2 its top was over 0.1 eV lower (about 14% of a typical barrier) in 24, and that much higher in 11. Only 10 of the lower ones were converged saddles that lead to the products, and those were at most 0.5 eV lower.", "As a test of the program alone, VASP made r²SCAN+rVV10 single points on the same structures for 1099 steps of smaller fragments without spin. Its barriers differed from our DFT code's by a mean 0.004 eV (0.6% of their mean size), and by at most 0.03."], "outcome": "On the lowest proposed path DFT found no saddle, and its start relaxed straight to the products. The top is no stationary point: DFT relaxed it with its reacting coordinates held where PET-MAD's path was highest, and with springs on any other bond within the adsorbate that was about to part.", "top_above_the_reactants_eV": {"r²SCAN+rVV10": -0.1, "optB88-vdW": -0.08, "RPBE": -0.13}, "reaction_energy_eV": {"rev-vdW-DF2": -0.24, "r²SCAN+rVV10": -0.23, "optB88-vdW": -0.23, "RPBE": -0.43, "range": "0.20 eV, 71% of their mean size (0.01 eV without RPBE)", "signs": "agree"}, "rates": {"about": "By transition-state theory, at kT/h over the highest in free energy of the top and the two sides, with no tunnelling, diffusion or count of equivalent paths. Where two fragments meet, a constant is per site, and is to be multiplied by both coverages. The adsorbate's atoms vibrate harmonically on a rigid slab, with imaginary modes and those under 50 cm⁻¹ raised to that, which understates the entropy of what is loosely bound.", "°C": [200, 300, 400], "forward": "In every method its free energy only falls, so it's at the theory's ceiling of kT/h, about 1e13 per s.", "backward": {"rev-vdW-DF2_zero_point_change_to_the_top_eV": 0.0, "rev-vdW-DF2_prefactor_over_the_top_at_300_°C_per_s": "7.6e+11", "log10_rate_constant_per_s": {"rev-vdW-DF2": [9.7, 10.2, 10.6], "r²SCAN+rVV10": [9.8, 10.3, 10.7], "optB88-vdW": [9.8, 10.3, 10.7], "RPBE": [7.7, 8.6, 9.2], "range": [2.1, 1.7, 1.5], "range_without_RPBE": [0.1, 0.1, 0.1]}}}, "in_rev-vdW-DF2": {"apart": {"Al(CH3CH(CH2)CH3)(MeCp)*": "Al to 2 Al and 1 Zr; C to 1 Al", "Al(CH3CH(CH2)CH3)*": "Al to 4 Al and 1 Zr", "(MeCp)*": "C to 1 Al (×2)"}, "along_the_path": {"top": {"eV_against_the_top_on_the_structures_mesh": 0.0, "parting_Al1–C24_Å": 2.77, "bonded": "Al to 4 Al and 1 Zr; C to 1 Al (×2)"}, "after": {"eV_against_the_top_on_the_structures_mesh": -0.08, "parting_Al1–C24_Å": 3.4, "bonded": "Al to 3 Al and 1 Zr; C to 1 Al (×2)"}}, "at_the_top": {"bonds_to_the_slab_Å": {"Al1–Zr(s)": [2.71], "Al1–Al(s)": [2.87, 2.91, 3.0, 3.11], "C20–Al(s)": [2.22], "C22–Al(s)": [2.32]}, "own_bonds_Å": {"Al1–C2": 1.99, "C2–C5": 1.54, "C5–C7": 1.53, "C5–C11": 1.53, "C15–C19": 1.49, "C19–C20": 1.44, "C20–C22": 1.46, "C22–C24": 1.42, "C19–C26": 1.4, "C24–C26": 1.42}, "bader_charge_e": -0.84, "bader_charges_e": {"Al1": 0.71, "C2": -0.68, "C5": 0.09, "C7": 0.03, "C11": 0.01, "C15": 0.02, "C19": -0.02, "C20": -0.43, "C22": -0.33, "C24": -0.21, "C26": -0.07}, "work_function_eV": {"clean": 4.21, "with_it": 3.92}, "d_band_centre_of_the_bonded_atoms_when_clean_eV": 1.24, "largest_move_of_a_slab_atom_Å": 0.15, "wavenumbers_cm-1": "33 35 51 60 61 68 79 90 114 119 150 162 175 210 240 243 273 311 340 352 382 408 568 597 604 614 634 701 746 771 794 805 857 898 914 925 944 959 984 989 1015 1029 1049 1051 1142 1158 1178 1185 1216 1299 1310 1315 1345 1347 1358 1364 1374 1381 1421 1422 1431 1435 1447 1449 1479 2855 2892 2894 2901 2923 2927 2952 2966 2987 2992 3003 3013 3051 3081 3104 3120", "structure_Å": "Al1 0.00 0.00 1.19; C2 -0.47 0.90 2.91; H3 -1.04 1.78 2.54; H4 -1.23 0.28 3.43; C5 0.58 1.39 3.92; H6 1.02 0.50 4.42; C7 -0.09 2.24 5.02; H8 0.64 2.54 5.79; H9 -0.52 3.15 4.58; H10 -0.90 1.68 5.51; C11 1.71 2.18 3.26; H12 2.43 2.56 4.01; H13 1.32 3.04 2.71; H14 2.28 1.56 2.54; C15 4.30 -2.85 2.94; H16 4.63 -3.71 3.56; H17 4.58 -1.92 3.46; H18 4.88 -2.90 2.00; C19 2.84 -2.91 2.68; C20 2.10 -4.05 2.19; H21 2.39 -5.08 2.41; C22 0.69 -3.66 2.15; H23 -0.13 -4.37 2.16; C24 0.62 -2.31 2.59; H25 -0.32 -1.82 2.86; C26 1.94 -1.86 2.87; H27 2.21 -0.86 3.21; Zr(s) 0.15 -0.26 -1.50; Al(s) -2.25 -1.36 0.04; Al(s) 0.15 -2.78 0.07; Al(s) 0.08 2.45 -0.38; Al(s) 2.56 0.88 -0.33; Al(s) 2.73 -4.28 0.07"}}, "notes": ["Whatever has over nine atoms other than H is in a wider cell than the rest. Each energy is taken against its own cell's clean slab.", "In rev-vdW-DF2, r²SCAN+rVV10, optB88-vdW, RPBE the top lies below the reactants or the products, so the barrier is only the rise to the higher of those."], "run_times": ["a search for a fragment's poses with the learned potential PET-MAD (167 atoms): 2,224 s on 16 vCPUs (AMD EPYC).", "a search for a step's saddles with the learned potential PET-MAD (167 atoms): 2,121 s on 16 vCPUs (AMD EPYC).", "rev-vdW-DF2 search for a saddle and its ends in our DFT code, with the learned potential PET-MAD choosing the steps, 2 runs (167 atoms): 1,519 to 1,956 s each on 16 vCPUs (AMD EPYC).", "rev-vdW-DF2 relaxation of a slab in our DFT code (140 atoms): 65 s on 16 vCPUs (AMD EPYC).", "rev-vdW-DF2 single point on a slab in our DFT code, with a search for lower electronic states, 3 runs (140 to 167 atoms): 54 to 483 s each on 16 vCPUs (AMD EPYC).", "r²SCAN+rVV10 single point on a slab in our DFT code, with a search for lower electronic states, 2 runs (140 to 167 atoms): 156 to 318 s each on 16 vCPUs (AMD EPYC, Intel Xeon).", "optB88-vdW single point on a slab in our DFT code, with a search for lower electronic states, 2 runs (140 to 167 atoms): 62 to 87 s each on 16 vCPUs (AMD EPYC, Intel Xeon).", "RPBE single point on a slab in our DFT code, with a search for lower electronic states, 2 runs (140 to 167 atoms): 33 to 53 s each on 16 vCPUs (AMD EPYC, Intel Xeon).", "searches for saddles and their ends with a learned potential, and not DFT (167 atoms): 32 s on one shared H100.", "rev-vdW-DF2 force constants of an adsorbate by finite differences in our DFT code, 5 runs (167 atoms): 1,088 to 2,018 s each on 16 vCPUs (AMD EPYC, Intel Xeon)."]}